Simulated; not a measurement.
{"subject": "A step of wet etching: the Ge–Ge bond of Ge(OGeH₃)(GeH₃)₂–GeH₃, attacked in water by HO₂⁻, as an oxidant, with 3 further water molecules", "context": "The cluster is a free molecule that stands for one site of germanium under its native oxide, with no lattice to hold it. The etchant is met in the SC-1 clean. Clusters and etchants are crossed systematically, so this needn't be a workable etch, and one step's rate isn't a film's etch rate.", "cluster_smiles": "[GeH3][O][Ge:1]([GeH3])([GeH3])[GeH3:2]", "etchant_smiles": "[O-:3][OH:4]", "numbered_atoms": "1 is the centre, 2 leaves it, and 3 or an atom like it attacks, and parts from 4. Protons on N, O, S and halogens are free to move, so the names are of the starting forms.", "total_charge": -1, "method": {"search": "A learned potential (OrbMol-v2), with a correction for the solvent that we fitted to DFT, searched at random for the complexes, intermediates and saddles, with protons passing directly or by way of the other molecules. It kept only paths on which the named etchant breaks the named bond, though a water may bind the centre too, and which leave the cluster's other bonds whole. So an attack by another of the molecules, on another bond or on a capping group may be faster. Most of that search ran on a quicker network that we taught to copy the potential, which then refined the lowest. All structures are closed shells, so no path by way of radicals, or of the solid's own electrons and holes, was searched.", "structures_and_vibrations": "B3LYP-D4 in PySCF, in a C-PCM continuum of water with SMD's radii (but at least 2 Å for metals), then converged the lowest candidates, followed each saddle downhill to both its ends by relaxations in short steps, and gave the vibrations, by differences of its forces. Its basis is def2-SVP on H to F, and def2-TZVP on heavier atoms without the main groups' f functions, with diffuse functions on N, chalcogens and halogens. Every structure, vibration and energy here is from DFT or beyond. ", "energies": "Final energies are single points by PySCF, in the def2-TZVPD basis with density fitting, in SMD's continuum of water at 25 °C, with SMD18's radii for Br and I and at least 2 Å for each metal. Elements past Kr have def2's scalar-relativistic core potentials, and there is no other relativity, no spin–orbit coupling and no counterpoise correction. The second continuum is C-PCM, with 1.2 times the van der Waals radii (1.32 Å for H, and at least 2.4 Å for metals) and no surface tensions. The values in a vacuum are on the same structures. There most ions with two or more negative charges don't bind their last electrons, which only the basis holds in.", "charges_and_bond_orders": "Charges, Wiberg's bond orders (both in intrinsic atomic orbitals) and frontier levels are ωB97M-V's in SMD. Atoms are numbered by their lines in that point's own structure, and angles are in degrees.", "free_energies": "A free energy adds to each method's energy the zero-point and thermal terms of a rigid rotor and harmonic oscillator, with Grimme's free-rotor entropy for soft modes, at 1 mol/L. Each state is the lowest arrangement that was found for it, with no symmetry number or entropy of conformers, so values are for one bond. Changes of conformer and of hydrogen bonds, the moves of protons away from an intermediate's centre or within the reactants' and products' complexes, and a metal's uptake of water are all taken to be fast.", "barriers_and_rates": "The barrier is the largest rise in free energy along the path, from the separate reactants, their complex, or any intermediate that is reached before that rise's top. B3LYP-D4, with estimated thermal terms, judges which minima off the path are so reached. But where such a minimum seemed deep enough to raise the barrier, and its way in lay within about 30 kJ/mol of that top, ωB97M-V at 25 °C settles it for all methods. Every method's barrier is along the path that is lowest by ωB97M-V, which needn't be its own lowest. Rates are Eyring's, with no tunnelling or recrossing. The continuum is that of pure water at 25 °C at every temperature, which is a rough stand-in for a hot or concentrated bath, and its own entropy is counted in the energy. Bringing molecules together costs a gas's entropy here, so a barrier from the separate reactants probably grows too fast with temperature, by roughly 15 kJ/mol in 100 K, and these rates give no reliable activation energy."}, "known_errors": "These calculations missed their check against measurements, in every method. On 31 measured rates of molecules in water, ωB97M-V's barriers are 13 kJ/mol (17%) off on average, which is over a hundredfold in rate. It orders 49 of 53 clearly different pairs of molecules' rates rightly, but its differences are about as far off as the measured ones are large. Against 19 etch rates of Si, Ge and their compounds, each taken as one site's barrier, it's 27 kJ/mol (30%) off, and orders only 16 of 21 clear pairs rightly, so it doesn't predict selectivities. Its 22 activation energies are 30 kJ/mol (51%) too low on average. No molecule tested an oxidation, fluoride's attack on Si, or any bond of Si or Ge but Si–O, and nothing tested HfO₂, ZrO₂, a low-k film or any III–V compound but AlN. For bonds of Ge, ωB97M-V rightly makes SiGe slower than Si in TMAH, but with a barrier 40 kJ/mol (46%) too high. That of Ge in H₂O₂ is 57 (83%) too high, which wrongly makes it slower than Si there, though it really etches far faster. In our oxidations by peroxides, ωB97M-V is on average 14 kJ/mol (about 12% of the barrier) above CCSD(T) at 100 highest saddles whose O–O is over 1.7 Å, by up to 49, but on average level with it at 292 shorter ones. So a barrier with a long O–O is probably too high, and its choice between two mechanisms with unlike O–O lengths is unreliable. The products' complex is the lowest oxidised form that was found, which may lie further steps beyond the last saddle. In our own tests, three new searches in place of the one, with an earlier and less thorough way of following them up, moved 102 barriers by 4 kJ/mol (6%) on average, 13 of them by over 10, and by at most 26. Converging and vibrating the structures again in a triple-zeta basis on every atom moved 21 smaller cases' barriers by 1.2 kJ/mol (1.4%) on average, and by at most 4. The forces leave out the grid's response. Adding it, on a finer grid, moved 34 structures' free energies by 0.3 kJ/mol on average (0.4% of a typical barrier), and by at most 3.", "separate_reactants": {"about": "The zero of every level is the cluster alone at 1 mol/L, and the etchant together with its waters at 1 mol/L, each in the continuum. The etchant's waters are arranged as in a further search, for forms with fewer hydrogen bonds, whose softer vibrations lower the free energy. ", "cluster": {"centre": "Ge3", "centre's_charge": 0.45, "centre's_neighbours": [{"atoms": "Ge3–Ge6", "group": "GeH₃, which leaves", "length_ang": 2.45, "bond_order": 0.95, "charge": 0.25}, {"atoms": "Ge3–O2", "group": "O(Ge)", "length_ang": 1.835, "bond_order": 0.74, "charge": -0.94, "hydrogen_bonds_accepted": 0, "angle_from_the_leaving_atom": 108}, {"atoms": "Ge3–Ge4", "group": "GeH₃", "length_ang": 2.442, "bond_order": 0.96, "charge": 0.28, "angle_from_the_leaving_atom": 113}, {"atoms": "Ge3–Ge5", "group": "GeH₃", "length_ang": 2.449, "bond_order": 0.95, "charge": 0.25, "angle_from_the_leaving_atom": 112}], "highest_filled_eV": -8.904, "lowest_empty_eV": 1.01}, "etchant_with_its_waters": {"molecules": "HO₂⁻ + 3 H₂O", "highest_filled_eV": -8.871, "imaginary_modes_counted_as_real_per_cm": ["54i"]}}, "mechanism": "oxidation in several steps", "lowest_path_found": [{"point": "the reactants' complex", "molecules": "Ge₅H₁₂O + HO₂⁻ + 3 H₂O", "free_energy_at_25_C_kJ_per_mol": {"ωB97M-V": 28.5, "PBE0-D3(BJ)": 28.6, "r²SCAN-D4": 26.7, "LC-ωPBE-D3(BJ)": 30.7, "ωB97M-V in C-PCM": 42.2}, "energy_without_thermal_terms_by_ωB97M-V_kJ_per_mol": -43.2, "centre": "Ge3", "centre's_charge": 0.43, "centre's_neighbours": [{"atoms": "Ge3–Ge6", "group": "GeH₃, which leaves", "length_ang": 2.443, "bond_order": 0.96, "charge": 0.28}, {"atoms": "Ge3–O2", "group": "O(Ge)", "length_ang": 1.848, "bond_order": 0.71, "charge": -0.88, "hydrogen_bonds_accepted": 2, "angle_from_the_leaving_atom": 104}, {"atoms": "Ge3–Ge4", "group": "GeH₃", "length_ang": 2.449, "bond_order": 0.95, "charge": 0.26, "angle_from_the_leaving_atom": 112}, {"atoms": "Ge3–Ge5", "group": "GeH₃", "length_ang": 2.446, "bond_order": 0.95, "charge": 0.26, "angle_from_the_leaving_atom": 113}], "imaginary_modes_counted_as_real_per_cm": ["9i"]}, {"point": "held point 1", "what": "No lower saddle was found for this part, in which Ge3–O7 forms. In its place this is the structure relaxed with Ge3–O7 held apart, from which DFT falls to the bonded side when it's let go.", "force_left_on_that_bond_eV_per_ang": 0.06, "free_energy_at_25_C_kJ_per_mol": {"ωB97M-V": 34.9, "PBE0-D3(BJ)": 38.8, "r²SCAN-D4": 37.8, "LC-ωPBE-D3(BJ)": 35.9, "ωB97M-V in C-PCM": 50.9}, "energy_without_thermal_terms_by_ωB97M-V_kJ_per_mol": -32.1, "centre": "Ge3", "centre's_charge": 0.42, "centre's_neighbours": [{"atoms": "Ge3–Ge6", "group": "GeH₃, which leaves", "length_ang": 2.443, "bond_order": 0.96, "charge": 0.27}, {"atoms": "Ge3–O2", "group": "O(Ge)", "length_ang": 1.856, "bond_order": 0.7, "charge": -0.91, "hydrogen_bonds_accepted": 1, "angle_from_the_leaving_atom": 102}, {"atoms": "Ge3–Ge4", "group": "GeH₃", "length_ang": 2.449, "bond_order": 0.96, "charge": 0.26, "angle_from_the_leaving_atom": 113}, {"atoms": "Ge3–Ge5", "group": "GeH₃", "length_ang": 2.449, "bond_order": 0.95, "charge": 0.26, "angle_from_the_leaving_atom": 114}, {"atoms": "Ge3–O7", "group": "O(O)", "length_ang": 3.458, "bond_order": 0, "charge": -0.6, "hydrogen_bonds_accepted": 2, "angle_from_the_leaving_atom": 76}]}, {"point": "intermediate 1", "what": "an adduct", "molecules": "Ge₅H₁₃O₃⁻ + 3 H₂O", "free_energy_at_25_C_kJ_per_mol": {"ωB97M-V": 26.2, "PBE0-D3(BJ)": 34.0, "r²SCAN-D4": 27.9, "LC-ωPBE-D3(BJ)": 32.5, "ωB97M-V in C-PCM": 25.2}, "energy_without_thermal_terms_by_ωB97M-V_kJ_per_mol": -45.3, "centre": "Ge3", "centre's_charge": 0.45, "centre's_neighbours": [{"atoms": "Ge3–Ge6", "group": "GeH₃, which leaves", "length_ang": 2.443, "bond_order": 0.95, "charge": 0.26}, {"atoms": "Ge3–O2", "group": "O(Ge)", "length_ang": 1.954, "bond_order": 0.53, "charge": -0.95, "hydrogen_bonds_accepted": 1, "angle_from_the_leaving_atom": 99}, {"atoms": "Ge3–Ge4", "group": "GeH₃", "length_ang": 2.443, "bond_order": 0.95, "charge": 0.26, "angle_from_the_leaving_atom": 116}, {"atoms": "Ge3–Ge5", "group": "GeH₃", "length_ang": 2.447, "bond_order": 0.95, "charge": 0.26, "angle_from_the_leaving_atom": 120}, {"atoms": "Ge3–O7", "group": "O(O)", "length_ang": 2.334, "bond_order": 0.24, "charge": -0.52, "hydrogen_bonds_accepted": 2, "angle_from_the_leaving_atom": 84}]}, {"point": "saddle 1", "what": "Between the two ends of its descents, Ge6–O7 forms, Ge3–Ge6 breaks and O7–O8 breaks.", "unstable_mode_per_cm": "499i", "that_mode_mostly_changes": ["O7–O8", "Ge6–O7"], "free_energy_at_25_C_kJ_per_mol": {"ωB97M-V": 93.4, "PBE0-D3(BJ)": 80.8, "r²SCAN-D4": 45.1, "LC-ωPBE-D3(BJ)": 121.5, "ωB97M-V in C-PCM": 83.8}, "energy_without_thermal_terms_by_ωB97M-V_kJ_per_mol": 18.4, "centre": "Ge3", "centre's_charge": 0.65, "centre's_neighbours": [{"atoms": "Ge3–Ge6", "group": "GeH₃(O), which leaves", "length_ang": 2.66, "bond_order": 0.59, "charge": 0.14}, {"atoms": "Ge3–O2", "group": "O(Ge)", "length_ang": 1.934, "bond_order": 0.53, "charge": -0.92, "hydrogen_bonds_accepted": 2, "angle_from_the_leaving_atom": 151}, {"atoms": "Ge3–Ge4", "group": "GeH₃", "length_ang": 2.461, "bond_order": 0.91, "charge": 0.22, "angle_from_the_leaving_atom": 95}, {"atoms": "Ge3–Ge5", "group": "GeH₃", "length_ang": 2.453, "bond_order": 0.93, "charge": 0.24, "angle_from_the_leaving_atom": 96}, {"atoms": "Ge3–O7", "group": "O(Ge)(O)", "length_ang": 1.895, "bond_order": 0.6, "charge": -0.53, "hydrogen_bonds_accepted": 1, "angle_from_the_leaving_atom": 65}], "other_changing_bonds": [{"atoms": "Ge6–O7", "length_ang": 2.518, "bond_order": 0.21}, {"atoms": "O7–O8", "length_ang": 1.683, "bond_order": 0.76}]}, {"point": "the products' complex", "molecules": "Ge₄H₉O₂⁻ + GeH₄O + 3 H₂O", "free_energy_at_25_C_kJ_per_mol": {"ωB97M-V": -331.0, "PBE0-D3(BJ)": -318.7, "r²SCAN-D4": -333.0, "LC-ωPBE-D3(BJ)": -327.9, "ωB97M-V in C-PCM": -330.3}, "energy_without_thermal_terms_by_ωB97M-V_kJ_per_mol": -409.9, "centre": "Ge3", "centre's_charge": 0.92, "centre's_neighbours": [{"atoms": "Ge3–Ge6", "group": "GeH₃(O), which leaves", "length_ang": 4.193, "bond_order": 0, "charge": 0.81}, {"atoms": "Ge3–O2", "group": "O(Ge)", "length_ang": 1.845, "bond_order": 0.67, "charge": -0.92, "hydrogen_bonds_accepted": 1}, {"atoms": "Ge3–Ge4", "group": "GeH₃", "length_ang": 2.454, "bond_order": 0.91, "charge": 0.21}, {"atoms": "Ge3–Ge5", "group": "GeH₃", "length_ang": 2.461, "bond_order": 0.9, "charge": 0.2}, {"atoms": "Ge3–O7", "group": "O", "length_ang": 1.759, "bond_order": 0.93, "charge": -0.96, "hydrogen_bonds_accepted": 3}], "imaginary_modes_counted_as_real_per_cm": ["28i"]}], "barrier": {"at_25_C_kJ_per_mol": {"ωB97M-V": 93.4, "PBE0-D3(BJ)": 80.8, "r²SCAN-D4": 45.1, "LC-ωPBE-D3(BJ)": 121.5, "ωB97M-V in C-PCM": 83.8}, "range_over_the_methods_kJ_per_mol": 76.4, "that_range_as_percent_of_ωB97M-V's_barrier": 82, "by_ωB97M-V_it_runs": "from the separate reactants to saddle 1", "its_parts_by_ωB97M-V_kJ_per_mol": {"energy_in_a_vacuum": -62.8, "the_continuum": 81.2, "zero_point_energy": 9.6, "thermal_enthalpy": -3.9, "minus_T_times_entropy": 69.3}, "the_same_rise_by_the_structures'_B3LYP-D4_kJ_per_mol": 83.1}, "rates": [{"celsius": 25, "barrier_by_ωB97M-V_kJ_per_mol": 93.4, "log10_of_the_rate_per_second_with_1_mol_per_L_of_etchant": {"ωB97M-V": -3.6, "PBE0-D3(BJ)": -1.4, "r²SCAN-D4": 4.9, "LC-ωPBE-D3(BJ)": -8.5, "ωB97M-V in C-PCM": -1.9}, "log10_of_the_dilute_rate_constant_from_the_separate_reactants_by_ωB97M-V_L_per_mol_s": -3.6}, {"celsius": 80, "barrier_by_ωB97M-V_kJ_per_mol": 105.3, "log10_of_the_rate_per_second_with_1_mol_per_L_of_etchant": {"ωB97M-V": -2.7, "PBE0-D3(BJ)": -0.8, "r²SCAN-D4": 4.4, "LC-ωPBE-D3(BJ)": -6.9, "ωB97M-V in C-PCM": -1.3}}], "net_reaction": {"about": "That bond's reaction with the neutral reagent, between separate molecules in the continuum with no explicit water, each at 1 mol/L but for water, which is pure. The path's own products may differ from these, as by taking up water. Against eight measured equilibria, ωB97M-V's net reactions are 28 kJ/mol (109%) too favourable for the four in which HF replaces a borate's OH, and 6 (47%) off on average for the rest.", "smiles": "OO + [GeH3][O][Ge]([GeH3])([GeH3])[GeH3] >> O + [GeH3][O][Ge]([GeH3])([GeH3])[O][GeH3]", "free_energy_at_25_C_kJ_per_mol": {"ωB97M-V": -365.9, "PBE0-D3(BJ)": -347.7, "r²SCAN-D4": -359.0, "LC-ωPBE-D3(BJ)": -363.3, "ωB97M-V in C-PCM": -361.8}, "energy_without_thermal_terms_by_ωB97M-V_kJ_per_mol": -379.5}, "other_saddles_or_held_points": {"about": "These are the structures' own B3LYP-D4 energies, with no thermal terms, above the reactants' complex. None is on the paths above.", "list": [{"between": ["the reactants' complex", "the products' complex"], "is_a_saddle": true, "energy_kJ_per_mol": 71.9, "changing_bonds_ang": ["Ge–Ge 2.59", "Ge–O 2.03", "Ge–O 2.38", "O–O 1.69"]}]}, "starts_in_the_search": 8142, "series": ["Ge–GeH₃, with GeH₃ or OGeH₃ on the centre, in which what changes is the number of OGeH₃ groups on the centre", "Ge(OGeH₃)(GeH₃)₂–GeH₃ with each etchant"], "structures_ang": {"the separate cluster": ["Ge 2.387 -1.507 -0.501", "O 1.353 -0.585 0.665", "Ge -0.249 0.225 0.286", "Ge -0.897 1.212 2.424", "Ge -1.813 -1.510 -0.451", "Ge 0.155 1.908 -1.448", "H 3.630 -1.904 0.311", "H 1.597 -2.738 -0.983", "H 2.737 -0.577 -1.678", "H -2.254 1.930 2.282", "H 0.157 2.238 2.891", "H -1.028 0.118 3.505", "H -3.243 -0.932 -0.512", "H -1.806 -2.697 0.536", "H -1.444 -2.039 -1.852", "H -1.063 2.850 -1.552", "H 0.382 1.256 -2.827", "H 1.399 2.751 -1.096"], "the reactants' complex": ["Ge -2.513 -0.186 -0.692", "O -0.728 -0.313 -0.355", "Ge 0.076 -1.533 0.777", "Ge -0.670 -3.771 0.117", "Ge -0.639 -0.922 3.035", "Ge 2.467 -1.207 0.402", "O 0.585 2.887 -0.746", "O 0.166 2.213 0.488", "O 3.180 3.068 -0.417", "O 0.836 0.768 -2.388", "O -1.713 3.629 -1.755", "H -3.149 0.595 0.470", "H -2.604 0.572 -2.024", "H -3.067 -1.617 -0.791", "H 0.321 -4.815 0.671", "H -2.074 -4.091 0.668", "H -0.704 -3.888 -1.421", "H -0.303 0.556 3.324", "H -2.162 -1.119 3.189", "H 0.077 -1.806 4.076", "H 2.883 0.245 0.707", "H 3.244 -2.148 1.348", "H 2.850 -1.546 -1.051", "H -0.139 1.329 0.175", "H 3.462 2.159 -0.235", "H 2.180 3.001 -0.544", "H 0.811 1.614 -1.859", "H 0.302 0.180 -1.815", "H -0.820 3.347 -1.372", "H -2.153 2.797 -1.983"], "held point 1": ["Ge -2.407 -2.489 -1.572", "O -2.193 -0.918 -0.687", "Ge -0.567 -0.087 -0.351", "Ge 0.462 0.277 -2.543", "Ge 0.605 -1.628 1.148", "Ge -1.280 1.994 0.713", "O 2.395 1.454 0.547", "O 2.550 2.703 -0.201", "O -3.377 -1.034 1.780", "O 3.776 -0.369 -0.690", "O 1.861 2.185 2.982", "H -3.918 -2.590 -1.831", "H -1.590 -2.414 -2.873", "H -1.900 -3.620 -0.658", "H 1.435 -0.863 -2.912", "H 1.236 1.609 -2.567", "H -0.645 0.338 -3.616", "H 1.646 -0.909 2.023", "H -0.443 -2.282 2.077", "H 1.311 -2.749 0.358", "H -0.393 3.172 0.262", "H -1.219 1.892 2.251", "H -2.738 2.295 0.304", "H 1.694 2.786 -0.656", "H -2.991 -0.991 0.870", "H -2.654 -1.388 2.320", "H 3.177 -0.789 -1.323", "H 3.217 0.346 -0.231", "H 0.896 2.169 3.053", "H 2.053 1.898 2.024"], "intermediate 1": ["Ge -1.145 2.463 2.345", "O 0.084 1.277 1.780", "Ge -0.113 0.086 0.243", "Ge 1.998 -1.055 0.698", "Ge -0.242 1.833 -1.465", "Ge -2.147 -1.077 0.934", "O -0.161 -1.413 -1.545", "O -1.180 -1.087 -2.534", "O 2.480 2.509 1.652", "O 2.043 -1.136 -3.003", "O -0.599 -3.949 -0.906", "H -1.802 1.919 3.630", "H -0.400 3.782 2.633", "H -2.202 2.658 1.238", "H 2.076 -2.463 0.077", "H 2.180 -1.197 2.227", "H 3.196 -0.233 0.167", "H 0.672 1.537 -2.673", "H -1.675 2.048 -1.999", "H 0.215 3.175 -0.846", "H -2.995 -0.242 1.920", "H -3.049 -1.420 -0.276", "H -1.794 -2.411 1.631", "H -2.012 -1.238 -2.050", "H 1.601 2.041 1.692", "H 3.048 1.912 1.143", "H 1.217 -1.238 -2.444", "H 2.137 -0.179 -3.111", "H -0.429 -2.987 -1.135", "H -1.002 -3.917 -0.026"], "saddle 1": ["Ge -1.157 -2.923 0.060", "O -1.019 -1.126 0.052", "Ge 0.608 -0.081 0.032", "Ge 1.144 -0.398 2.413", "Ge 1.992 -1.260 -1.615", "Ge 1.864 2.255 -0.185", "O -0.424 1.334 -0.694", "O -1.963 0.943 -1.251", "O -1.613 2.584 1.453", "O -1.057 0.324 -3.740", "O -2.502 -0.026 2.129", "H 0.120 -3.519 0.681", "H -1.336 -3.401 -1.394", "H -2.397 -3.246 0.913", "H 0.498 -1.670 3.005", "H 0.668 0.815 3.242", "H 2.676 -0.508 2.591", "H 3.477 -1.166 -1.206", "H 1.618 -2.750 -1.765", "H 1.839 -0.587 -2.998", "H 1.339 3.466 0.632", "H 2.133 2.783 -1.620", "H 3.283 1.967 0.408", "H -1.955 0.045 -0.836", "H -1.147 2.204 0.668", "H -0.899 2.893 2.030", "H -1.399 0.557 -2.837", "H -0.138 0.059 -3.587", "H -2.250 0.914 2.007", "H -2.002 -0.482 1.412"], "the products' complex": ["Ge 2.114 0.338 -2.333", "O 0.593 0.102 -1.381", "Ge 0.059 1.055 0.106", "Ge -0.388 3.329 -0.701", "Ge 1.881 0.878 1.750", "Ge 0.248 -2.996 1.171", "O -1.411 0.251 0.642", "O -1.317 -2.361 0.514", "O -1.716 0.163 3.264", "O -1.101 -1.878 -2.225", "O -3.119 0.095 -1.407", "H 2.006 1.671 -3.097", "H 2.170 -0.866 -3.285", "H 3.299 0.358 -1.350", "H -1.042 4.186 0.405", "H 0.920 4.028 -1.130", "H -1.339 3.304 -1.917", "H 2.868 2.057 1.601", "H 1.320 0.913 3.189", "H 2.673 -0.434 1.575", "H 0.033 -4.513 1.291", "H 0.507 -2.341 2.540", "H 1.378 -2.665 0.179", "H -1.347 -1.348 0.583", "H -0.815 0.221 3.616", "H -1.591 0.214 2.265", "H -1.256 -2.244 -1.324", "H -0.467 -1.147 -2.027", "H -2.532 0.214 -0.605", "H -2.628 -0.583 -1.909"]}, "run_times": ["search by a learned potential (OrbMol-v2) plus a model of solvation (30 atoms): 853 s on 32 vCPUs (AMD EPYC).", "convergence of saddles, with the descents to their ends, by B3LYP-D4 in C-PCM water, in PySCF, 3 runs (30 atoms): 1,450 to 3,183 s each on 16 vCPUs (AMD EPYC, Intel Xeon).", "relaxation of the lowest candidates by B3LYP-D4 in C-PCM water, in PySCF, 3 runs (30 atoms): 1,170 to 1,569 s each on 16 vCPUs (AMD EPYC).", "vibrations by B3LYP-D4 in C-PCM water, in PySCF, 5 runs (30 atoms): 1,221 to 2,349 s each on 32 vCPUs (AMD EPYC, Intel Xeon).", "def2-TZVPD single points in PySCF, in four functionals in SMD water, and in ωB97M-V also in C-PCM and a vacuum, 8 runs (30 atoms): 1,005 to 1,483 s each on 8 vCPUs (AMD EPYC, Intel Xeon).", "search by a learned potential (OrbMol-v2) plus a model of solvation, 3 runs (12 to 19 atoms): 183 to 329 s each on 16 vCPUs (AMD EPYC).", "relaxation of the lowest candidates by B3LYP-D4 in C-PCM water, in PySCF, 2 runs (18 to 19 atoms): 352 to 475 s each on 8 vCPUs (AMD EPYC, Intel Xeon).", "vibrations by B3LYP-D4 in C-PCM water, in PySCF, 2 runs (18 to 19 atoms): 537 to 982 s each on 16 vCPUs (AMD EPYC).", "relaxation of the lowest candidates by B3LYP-D4 in C-PCM water, in PySCF, 3 runs (3 to 12 atoms): 17 to 139 s each on 4 vCPUs (AMD EPYC).", "vibrations by B3LYP-D4 in C-PCM water, in PySCF, 3 runs (3 to 12 atoms): 7 to 170 s each on 4 vCPUs (AMD EPYC).", "search by a learned potential (OrbMol-v2) plus a model of solvation, 2 runs (3 to 4 atoms): 10 to 60 s each on 4 vCPUs (AMD EPYC).", "def2-TZVPD single points in PySCF, in four functionals in SMD water, and in ωB97M-V also in C-PCM and a vacuum, 5 runs (3 to 19 atoms): 18 to 610 s each on 4 vCPUs (AMD EPYC, Intel Xeon)."]}